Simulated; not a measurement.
{"formula": "Y3Bi2Sb", "space_group": "P-3m1", "property": "Mössbauer parameters", "of": {"nucleus": "121Sb"}, "method": {"name": "r²SCAN+rVV10", "program": "dft", "known_error": "In our tests its isomer shifts missed 16 measured ones by 0.5 mm/s on average, and its quadrupole couplings missed 83 measured ones of various elements, three of them Sb's, by 10% in the median."}, "notes": ["The parameters are for atoms at rest. Velocities are for the γ ray of 37.13 keV. The coupling is eQVzz, for the ground level's tabulated quadrupole moment Q of −543 mb (Stone, IAEA, INDC(NDS)-0833, 2021).", "The isomer shift is against InSb, from the density at the nucleus by a straight line that is fitted to the measured shifts of 16 sites. In our tests that line put InSb itself at +0.47 mm/s, and not at zero. How well it ranks similar crystals hasn't been tested.", "Spin–orbit coupling is left out, which can move the gradients at and beside Bi and Sb. In our tests it moved some heavy elements' by next to nothing, and Bi's in Bi₂Se₃ by over half."], "caution": "Some of these results are doubtful; see the notes after them.", "values": {"sites": {"Sb": {"isomer_shift_mm_per_s": 1.51, "quadrupole_coupling_mm_per_s": 0.23, "Vzz_1e21_V_per_m2": -0.53, "asymmetry": 0, "Vzz_axis": "along c"}}}, "structure": {"cell": {"a": 4.419, "c": 10.85}, "sites": [["Y", "1a", 0, 0, 0], ["Y", "2d", "1/3", "2/3", 0.3378], ["Bi", "2d", "1/3", "2/3", 0.8316], ["Sb", "1b", 0, 0, 0.5]], "relaxed_in": "r²SCAN+rVV10", "starting_structure": "a calculated one from the Open Quantum Materials Database"}, "ground_state": {"method": "r²SCAN+rVV10", "program": "dft", "energy_above_hull_meV_per_atom": 1, "magnetic_order": "none"}, "notes_on_the_results": {"notes": ["At Sb, a coarser mesh of k-points changes the quadrupole coupling by 0.02 mm/s.", "By Löwdin's projections, Sb's valence shell holds 1.53 s and 4.03 p electrons, of which the p orbital along the axis of Vzz holds 1.35 electrons, and the two across it 1.34 each on average. These counts move charge from anions to cations, so they compare only between sites with like neighbours, and to about 0.03 electron. In our tests an imbalance of under 0.2 electron followed the gradient poorly. In a few test crystals an s electron was worth about −19 mm/s of shift, and a p electron +1.", "The remaining notes are on the crystal's structure and ground state.", "Spin–orbit coupling takes the ground state's density of states at the Fermi level from 0.12 to 0.14 per eV per atom."]}, "run_times": {"this_property": ["r²SCAN+rVV10 single point with electric field gradients, 2 runs (6 atoms): 8 s (1,125 k-points) and 14 s (2,888 k-points) on 16 vCPUs (AMD EPYC).", "r²SCAN+rVV10 single point (6 atoms, 605 k-points): 20 s on 4 vCPUs (AMD EPYC).", "Together these used 7.2 vCPU-minutes."]}}